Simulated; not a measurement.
{"formula": "NiCo(TeO3)2", "space_group": "C2", "property": "magnetic ordering temperature, exchange couplings and magnons", "method": {"name": "r²SCAN+U (U = 2.4 eV on Ni and 2.3 eV on Co) fit to collinear orders' energies, with a classical Monte Carlo", "program": "The DFT code and UppASD 6.0.2", "known_error": "On oxides and fluorides with a U it was mostly too low, and came within a quarter of the measured ordering temperature for 7 of 9 in our first test but only 1 of 11 in a second, where it gave 0.1 to 2 times the measured one, and it was far too high for a ferromagnetic iodide."}, "notes": ["The couplings are from the energies of collinear orders, with the relaxed crystal held. 15 runs were made, in cells of up to 20 atoms. The k-meshes have 32 to 64 points.", "In a ferrimagnet the Curie–Weiss temperature describes only the susceptibility far above the transition, and says little about the transition itself.", "The Curie–Weiss temperature is much rougher than an ordering temperature, and can have the wrong sign where couplings compete.", "A coupling's neighbours are the number of such pairs that an atom of its first site has, on average.", "With a U the couplings and magnons may still be too strong. Classical spins order too low, which can hide that in the temperature.", "The values leave out spin–orbit coupling.", "The remaining notes are on the crystal's structure and ground state.", "In our tests on oxides, the gap in r²SCAN with a U missed measured ones by 0.5 eV on average, and was about as often too wide as too narrow.", "r²SCAN+U can choose the wrong magnetic order, or give one to a crystal that really has none."], "structure": {"cell": {"a": 9.413, "b": 6.586, "c": 5.826, "beta": 127.56}, "sites": [["Ni", "2a", 0, 0, 0], ["Co", "2b", 0, 0.5864, 0.5], ["Te", "4c", 0.2329, 0.1677, 0.7704], ["O", "4c", 0.0406, 0.2022, 0.7845], ["O", "4c", 0.071, 0.7484, 0.839], ["O", "4c", 0.2325, 0.443, 0.6734]], "relaxed_in": "r²SCAN+U (U = 2.4 eV on Ni and 2.3 eV on Co)", "starting_structure": "a calculated one from the Alexandria database"}, "values": {"curie_temperature_K": 40, "mean_field_temperature_K": 70, "curie_weiss_temperature_K": -85, "model_keeps_the_order": true, "magnon_bandwidth_meV": 21, "spin_wave_stiffness_meV_Å2": 123, "exchange_stiffness_pJ_per_m": 0.34, "mean_spins_with_what_they_induce_μB": {"Ni": 2.0, "Co": 3.0}, "chief_couplings": [{"pair": "Ni–Co", "distance_Å": 3.77, "neighbours": 2, "spins": "opposed", "J_meV": -4.11}, {"pair": "Ni–Co", "distance_Å": 3.99, "neighbours": 2, "spins": "opposed", "J_meV": -6.08}, {"pair": "Ni–Co", "distance_Å": 4.84, "neighbours": 2, "spins": "opposed", "J_meV": -0.28}, {"pair": "Ni–Ni", "distance_Å": 5.74, "neighbours": 4, "spins": "parallel", "J_meV": -0.78}, {"pair": "Co–Co", "distance_Å": 5.79, "neighbours": 4, "spins": "parallel", "J_meV": -0.62}]}, "ground_state": {"method": "r²SCAN+U", "program": "dft", "energy_above_hull_meV_per_atom": 46, "magnetic_order": "ferrimagnetic"}, "notes_on_the_results": {"notes": ["They are fitted to E = −Σ J e·e over pairs of unit vectors, so a positive J favours parallel spins. There are 7 couplings, out to 5.8 Å, which take in those of longer bonds. Of the couplings, 2 are too small to tell from none, and taken as none. The fit misses the energies by 0.06 meV per spin, where those energies span 21 meV per spin.", "All of one atom's couplings add up to: Ni +17.8, Co +18.5 meV. In such a sum each counts as positive where it favours this order. In the model, parallel spins lie 21 meV per spin above this order, with the structure held.", "In the model this order is stable against every small turn, so no spiral, canting or other order lies lower.", "The magnons are from linear spin-wave theory without anisotropy. Their stiffness is the geometric mean of three principal values that run from 75 to 170 meV Å².", "With the same couplings, quantum spins that all had one S would have mean-field and Curie–Weiss temperatures (S + 1)/S times as large as these classical ones. But the model's moments differ in size, and if the real spins do too, no such factor holds."]}, "run_times": {"this_property": ["r²SCAN+U single point, 11 runs (spin-polarised): from 16 s (10 atoms, 4×4×4 k-mesh) to 38 s (20 atoms, 36 k-points) on 4 vCPUs (AMD EPYC), summing to 5.5 min.", "r²SCAN+U single point, 4 runs (20 atoms, spin-polarised): from 12 s (36 k-points) to 16 s (32 k-points) on 16 vCPUs (AMD EPYC), summing to 52 s.", "UppASD, classical Heisenberg Monte Carlo temperature scan with the model's ground state and spin waves (2 spins and 10 couplings per cell, supercells of some thousands of spins): 14 s on 16 vCPUs (Intel Xeon).", "Together these used 40 vCPU-minutes."]}}